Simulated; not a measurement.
{"material": "amorphous Ge₁₄Ag₁₂Te₅₅Se₁₉", "family": "selector and phase-change alloys", "design": {"base": "Te", "second": "Ge", "second_percent": 14, "third": "Ag", "third_percent": 12, "fourth": "Se", "fourth_percent": 19}, "nominal_atomic_percent": {"Ag": 12.0, "Ge": 14.0, "Se": 19.0, "Te": 55.0}, "method": "One cell of this glass, which learned potentials quenched from the melt and DFT then relaxed. One cell's values scatter about the glass's. The melts were cooled under a load, which was chosen to bring six trial glasses near their measured densities. So fast a quench leaves more disorder than a real glass has, and the composition may really crystallise or unmix. VASP then calculated the cells in r²SCAN+rVV10 at one k-point, without spin. A cell counts as relaxed if no force is over 0.15 eV/Å. A learned potential proposes how the ions follow a strain or a field, and directions in which it slides are pinned. That can leave one cell's modulus a fifth too high. The moduli are Voigt's averages, an upper bound. Neighbours are counted within 0.4 Å of the sum of their covalent radii but not across four-membered rings, and their means are over the atoms. The mean bond length averages each kind of bond's median. The formation energy is from the elements' crystals and molecules, whose runs had their own cutoff and k-meshes, with no correction. The electrons' responses are plain r²SCAN's. The spectrum is of independent electrons on a finer mesh, with the empty bands raised by HSE06's shift. Tauc's line is fitted where α is 100,000 to 400,000 per cm. The index is at 1550 nm, from that spectrum alone. The index leaves out the defects' absorption, below the Tauc gap or under 0.25 eV in r²SCAN. A nearly gapless cell's index can be a fifth from the others'.", "check_against_measurements": {"summary": "Against measurements on chalcogenide films and glasses, this method's mean error, and its root-mean-square error in a change, were: density 3% low and 4% (32 cases, and 1 with no value); Young's modulus 14% low and 20% (32 cases); index 7% high and 11% (18 cases); dielectric constant κ 4% high and 24% (8 cases, and 2 with no value); Tauc gap 22% low and 29% (27 cases). Over amorphous materials of all sorts, they were 1% high and 2% for 50 bond lengths, and 1% high and 13% for 53 coordination numbers. Between like materials the Tauc gap did no better than predicting no change. There were too few cases to judge dielectric constant κ. No formation energy or thermal conductivity was compared.", "properties": {"density": {"bar": "met", "least_change_taken_as_resolved": "10%"}, "Young's modulus": {"bar": "missed, with an error in a change of 20%, against a bar of 13% and 44% for predicting no change", "least_change_taken_as_resolved": "22%"}, "refractive index": {"bar": "missed, with an error in a change of 11%, against a bar of 3.5% and 22% for predicting no change", "least_change_taken_as_resolved": "13%"}, "mean bond length": {"bar": "missed, with an error in a change of 2.7% among films, against a bar of 2% and 22% for predicting no change", "least_change_taken_as_resolved": "4%"}, "mean coordination number": {"bar": "missed, with an error in a change of 13% (15% among films), against a bar of 10% and 69% for predicting no change", "least_change_taken_as_resolved": "17%"}}, "failed": {"Tauc gap, between like materials": "an error in a change of 29%, against a bar of 9% and 24% for predicting no change"}}, "atoms_in_the_cell": {"Ag": 12, "Ge": 14, "Se": 19, "Te": 55}, "density_g_per_cm3": 5.77, "youngs_modulus_gpa": 24.519, "mean_coordination": 2.94, "mean_bond_length_angstrom": 2.703, "formation_energy_ev_per_atom": 0.017, "bulk_modulus_gpa": 21.374, "shear_modulus_gpa": 9.367, "failures": [], "structure_from_the_learned_potential": {"cubic_cell_side_angstrom": 14.399, "positions_angstrom": {"Ag": [[6.053, 9.054, 13.343], [1.508, 8.695, 0.104], [12.51, 1.328, 3.804], [7.008, 4.541, 2.439], [3.071, 3.861, 2.289], [3.903, 2.336, 9.97], [9.434, 5.806, 1.38], [12.06, 12.009, 0.244], [2.097, 10.907, 7.59], [9.844, 0.852, 12.483], [11.311, 7.884, 1.065], [3.446, 11.715, 2.343]], "Ge": [[9.053, 9.42, 9.807], [7.739, 3.931, 7.162], [1.033, 14.348, 6.392], [11.668, 2.342, 9.022], [14.031, 10.514, 2.519], [4.827, 5.647, 8.243], [2.389, 6.636, 5.308], [8.573, 3.017, 9.316], [10.637, 11.028, 3.214], [5.103, 14.114, 13.275], [14.168, 5.816, 7.471], [8.788, 11.716, 13.25], [8.099, 0.161, 5.737], [4.716, 13.916, 7.134]], "Se": [[8.106, 6.314, 7.168], [6.497, 1.139, 4.152], [1.939, 11.408, 13.468], [5.359, 3.731, 6.894], [13.671, 5.809, 9.802], [2.823, 0.723, 7.924], [2.141, 2.479, 13.299], [12.783, 2.639, 6.916], [6.679, 0.58, 7.805], [14.075, 6.878, 3.446], [9.715, 0.937, 9.001], [12.649, 10.244, 4.394], [2.314, 1.361, 2.822], [1.766, 4.678, 6.812], [13.523, 14.209, 7.755], [10.548, 4.306, 9.854], [7.079, 11.549, 11.56], [13.149, 9.665, 0.469], [12.277, 4.9, 6.345]], "Te": [[14.125, 8.297, 10.672], [10.479, 14.081, 1.086], [6.535, 2.848, 10.987], [4.758, 5.174, 3.987], [0.44, 4.879, 2.12], [0.574, 6.033, 13.925], [4.298, 7.116, 1.995], [3.409, 8.51, 12.349], [8.931, 9.231, 14.06], [7.0, 6.057, 9.779], [6.853, 11.84, 5.14], [11.313, 6.579, 3.53], [9.254, 2.911, 5.395], [12.086, 2.743, 12.533], [9.08, 2.756, 2.022], [4.253, 5.887, 12.086], [6.553, 8.762, 10.293], [12.43, 10.137, 8.825], [0.395, 8.229, 6.613], [5.133, 11.714, 0.066], [4.403, 7.803, 6.876], [6.514, 6.39, 0.313], [2.059, 8.442, 8.905], [1.862, 13.613, 0.964], [0.644, 1.924, 4.655], [5.38, 9.541, 3.407], [4.345, 3.498, 14.156], [14.355, 11.327, 11.834], [10.901, 12.728, 12.208], [1.713, 12.161, 5.225], [10.551, 13.793, 3.884], [9.305, 10.214, 5.461], [10.454, 8.536, 11.845], [5.293, 1.152, 1.014], [3.774, 11.927, 10.608], [12.251, 6.017, 13.48], [4.938, 11.489, 8.076], [1.942, 9.441, 2.855], [11.964, 3.587, 2.075], [10.666, 8.079, 8.237], [8.289, 2.832, 13.713], [2.961, 0.479, 11.861], [8.527, 5.992, 4.388], [4.614, 13.754, 4.472], [13.874, 13.135, 2.217], [10.783, 12.04, 7.162], [6.993, 14.376, 11.436], [9.018, 5.427, 12.989], [13.492, 1.856, 0.33], [7.995, 8.563, 3.194], [13.48, 1.267, 10.528], [2.849, 4.919, 9.817], [8.795, 11.939, 9.135], [1.198, 12.637, 9.648], [7.875, 12.896, 0.991]]}}, "structure_relaxed_by_dft": {"cubic_cell_side_angstrom": 14.607, "positions_angstrom": {"Ag": [[6.31, 9.035, 13.581], [2.637, 9.306, 0.222], [12.628, 1.376, 3.825], [7.278, 4.735, 2.483], [2.939, 3.694, 2.309], [4.337, 2.618, 9.929], [9.759, 6.509, 1.269], [12.118, 12.276, 0.42], [1.788, 11.117, 7.678], [9.968, 0.888, 12.65], [12.354, 7.698, 1.229], [3.486, 11.649, 2.118]], "Ge": [[9.162, 9.646, 9.854], [7.809, 3.866, 7.498], [0.993, 14.54, 6.515], [11.853, 2.408, 9.242], [14.205, 10.622, 2.353], [4.854, 5.777, 8.442], [2.525, 6.408, 5.354], [8.728, 3.035, 9.629], [10.741, 11.192, 3.213], [5.094, 14.47, 13.461], [14.434, 5.776, 7.526], [8.866, 11.993, 13.557], [8.167, 0.21, 5.897], [4.713, 14.158, 7.217]], "Se": [[8.174, 6.244, 7.482], [6.565, 1.113, 4.257], [1.958, 11.705, 13.537], [5.392, 3.674, 7.397], [13.911, 5.888, 9.834], [2.804, 0.759, 7.998], [2.109, 2.566, 13.305], [12.928, 2.55, 7.087], [6.692, 0.552, 7.97], [14.092, 7.008, 3.261], [9.933, 0.958, 9.434], [12.802, 10.279, 4.229], [2.302, 1.241, 3.018], [1.864, 4.607, 7.02], [13.711, 14.362, 7.906], [10.724, 4.391, 9.988], [7.254, 11.921, 11.799], [13.225, 9.947, 0.278], [12.547, 4.817, 6.42]], "Te": [[14.417, 8.451, 10.689], [10.474, 14.277, 1.257], [6.762, 3.064, 11.333], [4.696, 5.003, 3.911], [0.341, 4.853, 2.137], [0.748, 5.812, 14.183], [4.251, 7.135, 2.086], [3.834, 8.764, 12.445], [8.965, 9.449, 14.27], [6.98, 6.359, 10.004], [6.855, 11.929, 5.089], [11.275, 6.468, 3.624], [9.344, 2.778, 5.752], [12.349, 2.905, 12.796], [9.159, 2.751, 2.211], [4.411, 6.049, 12.271], [6.683, 9.073, 9.354], [12.67, 10.514, 8.781], [0.286, 8.184, 6.553], [5.116, 12.017, 14.49], [4.45, 7.76, 6.794], [6.467, 6.343, 0.393], [1.952, 8.578, 8.755], [1.914, 13.768, 0.975], [0.553, 1.897, 4.759], [5.468, 9.735, 3.484], [4.235, 3.634, 14.345], [14.56, 11.416, 11.908], [11.044, 12.964, 12.564], [1.701, 12.402, 5.288], [10.758, 13.935, 4.039], [9.434, 10.22, 5.444], [10.349, 8.648, 11.98], [5.169, 1.315, 1.02], [3.836, 12.19, 10.621], [12.692, 6.099, 13.586], [4.85, 11.667, 8.082], [1.893, 9.521, 2.848], [11.904, 3.639, 2.185], [10.987, 8.35, 8.487], [8.555, 2.812, 14.075], [3.163, 0.763, 11.819], [8.583, 5.945, 4.637], [4.733, 13.888, 4.533], [14.101, 13.264, 2.237], [10.866, 12.168, 7.173], [7.127, 0.002, 11.737], [9.156, 5.484, 13.401], [13.343, 1.666, 0.437], [8.04, 8.458, 3.379], [13.74, 1.482, 10.776], [2.892, 5.117, 10.078], [8.955, 12.181, 9.272], [1.198, 12.857, 9.83], [7.841, 13.112, 1.084]]}}, "run_times": ["melt and quench on the learned potential PET-MAD-S 1.6 (with VASP's single points, to correct its pressure), 6 runs (100 atoms): 5,778 to 9,433 s each on 4 vCPUs (AMD EPYC).", "r²SCAN+rVV10 relaxation in VASP, 6 runs (100 atoms): 686 to 1,480 s each on 16 vCPUs (AMD EPYC, Intel Xeon).", "a step, with no result, 4 runs: 103 to 127 s each on 16 vCPUs (AMD EPYC).", "r²SCAN+rVV10 elastic constants in VASP, 6 runs (100 atoms): 1,266 to 2,014 s each on 16 vCPUs (AMD EPYC).", "HSE06 levels in VASP, 4 runs (100 atoms): 300 to 313 s each on 16 vCPUs (AMD EPYC).", "r²SCAN optical spectrum in VASP, 4 runs (100 atoms): 755 to 1,022 s each on 16 vCPUs (AMD EPYC)."]}